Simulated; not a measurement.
{"formula": "BaGa2O4", "space_group": "Ama2", "property": "electronic permittivity and Born charges", "method": {"name": "HSE06 perturbation theory, with the ions held, on the structure from r²SCAN", "program": "dft", "known_error": "In our tests of HSE06 on 19 crystals without moments, the electronic permittivity was typically 2% from the measured one, and at worst 35% too low."}, "notes": ["Those differ slightly, which adds to the error of any difference between the runs, and can by itself fail a check.", "The indices and the reflectance, at normal incidence, hold well below the gap and above the vibrations, and the polarisability is by Clausius and Mossotti's relation. A single permittivity is a mean over directions, and the single index and the reflectance follow from the mean electronic permittivity. The principal indices are listed lowest first, and the birefringence is their spread.", "Tensors have x along a and y in the plane of a and b, and a Born tensor is that of the atom at its site's listed position, with a row for each direction of the field. An element's sites are numbered in the structure's order.", "The structure's stability wasn't tested in HSE06.", "The remaining notes are on the crystal's structure and ground state.", "The gap in r²SCAN is typically 20 to 30% too narrow, by our tests."], "caution": "Some of these results are doubtful; see the notes after them.", "values": {"electronic_permittivity": 3.08, "refractive_index": 1.75, "principal_refractive_indices": [1.743, 1.753, 1.766], "birefringence": 0.023, "reflectance_below_the_gap": 0.075, "electronic_polarisability_Å3_per_formula_unit": 10.8, "electronic_permittivity_tensor": [[3.04, 0, 0], [0, 3.12, 0], [0, 0, 3.07]], "born_charges_e": [{"site": "Ba", "mean": 2.65, "tensor": [[2.9, 0, 0], [0, 2.72, 0.04], [0, 0.1, 2.33]]}, {"site": "Ga", "mean": 2.7, "tensor": [[2.58, -0.07, 0.13], [-0.03, 2.72, 0.21], [-0.08, -0.16, 2.79]]}, {"site": "O1", "mean": -2.01, "tensor": [[-1.75, 0.49, 0], [0.47, -2.54, 0], [0, 0, -1.74]]}, {"site": "O2", "mean": -2.05, "tensor": [[-2.8, 0, 0], [0, -1.8, -0.3], [0, -0.22, -1.56]]}, {"site": "O3", "mean": -1.99, "tensor": [[-1.75, -0.44, -0.28], [-0.38, -1.92, -0.2], [-0.19, -0.15, -2.31]]}]}, "structure": {"cell": {"a": 8.887, "b": 9.323, "c": 5.334}, "sites": [["Ba", "4b", 0.25, 0.0035, 0], ["Ga", "8c", 0.053, 0.3276, 0.0229], ["O", "4a", 0, 0, 0.6642], ["O", "4b", 0.25, 0.3007, 0.1188], ["O", "8c", 0.0398, 0.3248, 0.6795]], "relaxed_in": "r²SCAN", "starting_structure": "a calculated one from the Open Quantum Materials Database"}, "ground_state": {"method": "r²SCAN", "program": "dft", "energy_above_hull_meV_per_atom": 11, "magnetic_order": "none"}, "notes_on_the_results": {"notes": ["The field's k-mesh was a little too coarse. So HSE06's response is corrected by two thirds of the change that r²SCAN shows from that mesh to a converged one, since HSE06's electronic permittivity changed by about that share in our tests. Uncorrected, the mean electronic permittivity is 3.07.", "The remaining notes are on the crystal's structure and ground state.", "The crystal lies 11 meV per atom above another structure of this formula, one built by analogy with a form of BaFe₂O₄, in space group Cmc2_1."]}, "run_times": {"this_property": ["HSE06 single point (14 atoms, 18 k-points): 21 s on 16 vCPUs (AMD EPYC).", "HSE06 DFPT permittivity and Born charges with their ground state (14 atoms, 18 k-points): 6.6 min on 16 vCPUs (AMD EPYC).", "r²SCAN DFPT permittivity and Born charges with their ground state (14 atoms, 18 k-points): 58 s on 4 vCPUs (AMD EPYC).", "r²SCAN DFPT permittivity and Born charges with their ground state (14 atoms, 48 k-points, further k-points of its own for the field's response): 17 s on 16 vCPUs (AMD EPYC).", "Together these used 2.0 vCPU-hours."]}}